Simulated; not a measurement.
{"series": "Y in the voids of amorphous Ti–Si–N with 43 to 50% N", "what_changes": "the share of Si", "about": "These values are gathered from the members' own records, and the series may have further members that aren't given here. A pair of members is compared in the methods that have both. The methods disagree on it if two put it in opposite orders, each by more than any stated margin, and it's otherwise too close to tell if one is within that margin. Signs are counted likewise. A percentage is null where the mean size is within the margin. Agreement between methods doesn't show that they're right.", "quantities": [{"quantity": "the mean solution energy of an extra atom that was put into a void, against its element, in eV", "methods_and_checks": ["Plane-wave PAW DFT, on paths that a learned potential proposed, in cells of 100 to 120 atoms that learned potentials quenched. The other methods are single points on them, and PBEsol's and RPBE's are scaled to their own volumes. This missed its check. It rests on three loose measurements of Cu's activation energy, with a mark of 25% on average. The last probably includes the energy of solution, and our mean top over the element is 58% under it. We found no value that we could use for amorphous Ta–N, Ta–Si–N, Ti–Si–N, W–N or a carbide. In 32 scored cases in metallic glasses the same barrier was on average 53% off, and too low in all. So these single hops' barriers and rates shouldn't be taken for those of long-range diffusion. No solution energy was checked. Sites differ, so in nitrides and carbides a case's mean solution energy has a standard error of about 0.24 eV (34% of its typical size), and its mean barrier one of 0.23 eV (18%). In other hosts those are 0.16 eV (26%) and 0.18 eV (16%)."], "members": [{"member": "amorphous TiN", "note": "3 of 4 places gave a value. Its record has doubts on 1 of 4 places.", "r²SCAN": -0.29, "PBEsol": -0.8, "RPBE": -0.13}, {"member": "amorphous Ti₄₂Si₈N₅₀", "note": "In 1 of 6 places it took a host atom's site. Its record has doubts on 1 of 6 places.", "r²SCAN": -1.6, "PBEsol": -1.97, "RPBE": -1.23}, {"member": "amorphous Ti₃₅Si₂₂N₄₃"}]}, {"quantity": "the mean barrier of the lowest single hop that was found from where it came to rest, in eV", "methods_and_checks": ["Plane-wave PAW DFT, on paths that a learned potential proposed, in cells of 100 to 120 atoms that learned potentials quenched. The other methods are single points on them, and PBEsol's and RPBE's are scaled to their own volumes. This missed its check. It rests on three loose measurements of Cu's activation energy, with a mark of 25% on average. The last probably includes the energy of solution, and our mean top over the element is 58% under it. We found no value that we could use for amorphous Ta–N, Ta–Si–N, Ti–Si–N, W–N or a carbide. In 32 scored cases in metallic glasses the same barrier was on average 53% off, and too low in all. So these single hops' barriers and rates shouldn't be taken for those of long-range diffusion. No solution energy was checked. Sites differ, so in nitrides and carbides a case's mean solution energy has a standard error of about 0.24 eV (34% of its typical size), and its mean barrier one of 0.23 eV (18%). In other hosts those are 0.16 eV (26%) and 0.18 eV (16%)."], "members": [{"member": "amorphous TiN", "note": "3 of 4 places gave a value. Its record has doubts on 1 of 4 places.", "r²SCAN": 2.15, "PBEsol": 2.2, "RPBE": 1.95}, {"member": "amorphous Ti₄₂Si₈N₅₀", "note": "In 1 of 6 places it took a host atom's site. Its record has doubts on 1 of 6 places.", "r²SCAN": 2.2, "PBEsol": 2.01, "RPBE": 2.02}, {"member": "amorphous Ti₃₅Si₂₂N₄₃"}]}, {"quantity": "the mean energy at that hop's top, against the guest's element, in eV", "methods_and_checks": ["Plane-wave PAW DFT, on paths that a learned potential proposed, in cells of 100 to 120 atoms that learned potentials quenched. The other methods are single points on them, and PBEsol's and RPBE's are scaled to their own volumes. This missed its check. It rests on three loose measurements of Cu's activation energy, with a mark of 25% on average. The last probably includes the energy of solution, and our mean top over the element is 58% under it. We found no value that we could use for amorphous Ta–N, Ta–Si–N, Ti–Si–N, W–N or a carbide. In 32 scored cases in metallic glasses the same barrier was on average 53% off, and too low in all. So these single hops' barriers and rates shouldn't be taken for those of long-range diffusion. No solution energy was checked. Sites differ, so in nitrides and carbides a case's mean solution energy has a standard error of about 0.24 eV (34% of its typical size), and its mean barrier one of 0.23 eV (18%). In other hosts those are 0.16 eV (26%) and 0.18 eV (16%)."], "members": [{"member": "amorphous TiN", "note": "3 of 4 places gave a value. Its record has doubts on 1 of 4 places.", "r²SCAN": 1.86, "PBEsol": 1.41, "RPBE": 1.81}, {"member": "amorphous Ti₄₂Si₈N₅₀", "note": "In 1 of 6 places it took a host atom's site. Its record has doubts on 1 of 6 places.", "r²SCAN": 0.6, "PBEsol": 0.04, "RPBE": 0.78}, {"member": "amorphous Ti₃₅Si₂₂N₄₃"}]}]}